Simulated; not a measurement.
{"series": "Si on N's site in GaN, at each charge, as a scatterer of heat", "what_changes": "the charge", "about": "These values are gathered from the members' own records, and the series may have further members that aren't given here. A pair of members is compared in the methods that have both. The methods disagree on it if two put it in opposite orders, each by more than any stated margin, and it's otherwise too close to tell if one is within that margin. Signs are counted likewise. A percentage is null where the mean size is within the margin. Agreement between methods doesn't show that they're right.", "quantities": [{"quantity": "the thermal resistivity that 1e20 defects per cm³ add at 300 K, in m K/kW", "methods_and_checks": ["Each value is from VASP's force constants in that method, our T-matrix for one defect, and phono3py's Boltzmann equation, with our own sum over the three lowest branches. HSE06 and PBEsol take part of their force constants from r²SCAN, so the three aren't independent. Scattering by free carriers is left out, and for dopants that give them the measured added resistivity is typically four times r²SCAN's. For other impurities r²SCAN's is typically off by a factor of 1.6, either way. Both missed our pass mark of 1.5. Defects nearly always lower the conductivity, so the tally of signs says little here."], "members": [{"member": "a charge of 0", "r²SCAN": 8.95, "HSE06": 9.55, "PBEsol": 8.93}, {"member": "a charge of −1", "r²SCAN": 3.65, "HSE06": 3.69, "PBEsol": 4.27}], "agreement": {"all methods": {"on_each_member's_sign": {"agree": 2, "disagree": 0}, "on_each_pair's_order": {"agree": 1, "disagree": 0}}, "HSE06 against r²SCAN": {"on_each_member's_sign": {"agree": 2, "disagree": 0}, "on_each_pair's_order": {"agree": 1, "disagree": 0}, "mean_difference": 0.32, "mean_absolute_difference_as_percent_of_the_mean_size": 5.1, "mean_absolute_difference_in_changes_between_members_as_percent_of_their_mean_size": 10.6}, "PBEsol against r²SCAN": {"on_each_member's_sign": {"agree": 2, "disagree": 0}, "on_each_pair's_order": {"agree": 1, "disagree": 0}, "mean_difference": 0.3, "mean_absolute_difference_as_percent_of_the_mean_size": 5.1, "mean_absolute_difference_in_changes_between_members_as_percent_of_their_mean_size": 12.1}}}, {"quantity": "the fall in the conductivity, as a mean over directions, at 300 K with 1e20 defects per cm³, in per cent", "methods_and_checks": ["Each value is from VASP's force constants in that method, our T-matrix for one defect, and phono3py's Boltzmann equation, with our own sum over the three lowest branches. HSE06 and PBEsol take part of their force constants from r²SCAN, so the three aren't independent. Scattering by free carriers is left out, and for dopants that give them the measured added resistivity is typically four times r²SCAN's. For other impurities r²SCAN's is typically off by a factor of 1.6, either way. Both missed our pass mark of 1.5. Defects nearly always lower the conductivity, so the tally of signs says little here."], "members": [{"member": "a charge of 0", "r²SCAN": 67.9, "HSE06": 69.1, "PBEsol": 66.3}, {"member": "a charge of −1", "r²SCAN": 46.3, "HSE06": 46.4, "PBEsol": 48.5}], "agreement": {"margin": 1.0, "all methods": {"on_each_member's_sign": {"agree": 2, "disagree": 0}, "on_each_pair's_order": {"agree": 1, "disagree": 0}}, "HSE06 against r²SCAN": {"on_each_member's_sign": {"agree": 2, "disagree": 0}, "on_each_pair's_order": {"agree": 1, "disagree": 0}, "mean_difference": 0.65, "mean_absolute_difference_as_percent_of_the_mean_size": 1.1, "mean_absolute_difference_in_changes_between_members_as_percent_of_their_mean_size": 5.1}, "PBEsol against r²SCAN": {"on_each_member's_sign": {"agree": 2, "disagree": 0}, "on_each_pair's_order": {"agree": 1, "disagree": 0}, "mean_difference": 0.3, "mean_absolute_difference_as_percent_of_the_mean_size": 3.3, "mean_absolute_difference_in_changes_between_members_as_percent_of_their_mean_size": 17.6}}}, {"quantity": "the guest's mean stiffness against being moved alone, as a change in per cent from that of the atom that it replaces", "methods_and_checks": ["Each value is from VASP's force constants in that method, our T-matrix for one defect, and phono3py's Boltzmann equation, with our own sum over the three lowest branches. HSE06 and PBEsol take part of their force constants from r²SCAN, so the three aren't independent. Scattering by free carriers is left out, and for dopants that give them the measured added resistivity is typically four times r²SCAN's. For other impurities r²SCAN's is typically off by a factor of 1.6, either way. Both missed our pass mark of 1.5."], "members": [{"member": "a charge of 0", "r²SCAN": -6.0, "HSE06": -8.0, "PBEsol": -5.0}, {"member": "a charge of −1", "r²SCAN": 20.0, "HSE06": 19.0, "PBEsol": 20.0}], "agreement": {"margin": 2.0, "all methods": {"on_each_member's_sign": {"agree": 2, "disagree": 0}, "on_each_pair's_order": {"agree": 1, "disagree": 0}}, "HSE06 against r²SCAN": {"on_each_member's_sign": {"agree": 2, "disagree": 0}, "on_each_pair's_order": {"agree": 1, "disagree": 0}, "mean_difference": -1.5, "mean_absolute_difference_as_percent_of_the_mean_size": 11.5, "mean_absolute_difference_in_changes_between_members_as_percent_of_their_mean_size": 3.8}, "PBEsol against r²SCAN": {"on_each_member's_sign": {"agree": 2, "disagree": 0}, "on_each_pair's_order": {"agree": 1, "disagree": 0}, "mean_difference": 0.5, "mean_absolute_difference_as_percent_of_the_mean_size": 3.8, "mean_absolute_difference_in_changes_between_members_as_percent_of_their_mean_size": 3.8}}}]}